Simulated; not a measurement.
{"formula": "RbNb2PSe10", "space_group": "Pc", "property": "band gap", "method": {"name": "HSE06, without phonons or spin–orbit coupling, but for the values that name the coupling", "program": "dft", "known_error": "In our tests on 150 semiconductors to which it gave 1 to 4 eV, HSE06 missed the measured gap by 0.3 eV on average, and was up to about 1 eV too narrow in ionic ones."}, "notes": ["HSE06's band edges were sought on its k-mesh, at points where the ground state's bands lie at or near their edges, and where its own levels pointed to a narrower gap. So a place that symmetry doesn't fix is usually taken from those bands, and is only rough.", "Coordinates of k are in the reciprocal axes of the conventional cell."], "structure": {"cell": {"a": 7.362, "b": 7.817, "c": 13.591, "beta": 106.35}, "sites": [["Rb", "2a", 0, 0.0159, 0], ["Nb", "2a", 0.4416, 0.4367, 0.2689], ["Nb", "2a", 0.4509, 0.4426, 0.9757], ["P", "2a", 0.5949, 0.0901, 0.1479], ["Se", "2a", 0.1828, 0.3579, 0.3588], ["Se", "2a", 0.1836, 0.3598, 0.8105], ["Se", "2a", 0.1858, 0.4416, 0.0834], ["Se", "2a", 0.384, 0.0955, 0.236], ["Se", "2a", 0.399, 0.3299, 0.6164], ["Se", "2a", 0.4612, 0.0848, 0.9795], ["Se", "2a", 0.6983, 0.3418, 0.4427], ["Se", "2a", 0.7073, 0.3578, 0.164], ["Se", "2a", 0.7199, 0.3827, 0.8832], ["Se", "2a", 0.8049, 0.1053, 0.7009]], "relaxed_in": "r²SCAN+rVV10", "starting_structure": "a measured one from the Crystallography Open Database"}, "values": {"band_gap_eV": 1.77, "gap_type": "indirect", "valence_top_at": "near k = (0.45, 0.1, −0.56)", "conduction_bottom_at": "near k = (0.25, 0.5, 0)", "least_direct_gap_eV": 1.8, "least_direct_gap_at": "near k = (0.46, 0.33, −0.17)", "band_gap_with_spin_orbit_eV": 1.77}, "ground_state": {"method": "r²SCAN+rVV10", "program": "dft", "energy_above_hull_meV_per_atom": 2, "band_gap_eV": 1.12, "magnetic_order": "none"}, "notes_on_the_results": {"notes": ["Spin–orbit coupling doesn't change the gap in r²SCAN on this structure, and so is taken not to change HSE06's."]}, "run_times": {"this_property": ["HSE06 single point with band energies (28 atoms, 12 k-points, bands at 10 k-points): 1.7 min on 32 vCPUs (AMD EPYC).", "r²SCAN single point (28 atoms, 12 k-points): 35 s on 4 vCPUs (AMD EPYC).", "r²SCAN single point (28 atoms, 60 k-points): 31 s on 16 vCPUs (AMD EPYC).", "r²SCAN single point with band energies, 3 runs (28 atoms, 12 k-points): from 29 s (bands at 15 k-points) to 66 s (bands at 61 k-points) on 16 vCPUs (AMD EPYC), summing to 2.6 min.", "r²SCAN+SOC single point with band energies (28 atoms, 12 k-points, with a search for the band edges over many further k-points): 5.8 min on 16 vCPUs (AMD EPYC).", "Together these used 3.3 vCPU-hours.", "Of these, the runs added for a study of the band edges with spin–orbit coupling (methods run: r²SCAN, r²SCAN+SOC) used 2.4 vCPU-hours.", "A calculation may also rest on runs that weren't added for it."]}}